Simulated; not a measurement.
{"formula": "TlBa2SbO6", "space_group": "Fm-3m", "property": "infrared spectrum", "method": {"name": "r²SCAN, from the harmonic vibrations at Γ and the Born charges", "program": "dft", "known_error": "In our tests of r²SCAN on 200 measured infrared and Raman lines of 41 crystals, half of the frequencies were within 1.6% and nine in ten within 7%, soft ones worst, but no intensity was compared with a measurement."}, "notes": ["By symmetry, the optical modes are A1g + Eg + 2T2g, seen in Raman spectra alone; 4T1u, seen in infrared spectra alone; and T1g + T2u, seen in neither.", "Only a few kinds of bond are examined in naming a mode's motion, so it may also stretch others.", "The lines are at their harmonic, transverse frequencies, and a negative one is imaginary. Stability away from Γ wasn't calculated. Intensities are areas, averaged over directions and for a mole of the formula as it's written. A relative one has the largest as 100, and is null where symmetry forbids the line. Only the main shares of the kinetic energy are given.", "The values leave out spin–orbit coupling."], "caution": "Some of these results are doubtful; see the notes after them.", "structure": {"cell": {"a": 8.42}, "sites": [["Tl", "4a", 0, 0, 0], ["Ba", "8c", 0.25, 0.25, 0.25], ["Sb", "4b", 0.5, 0.5, 0.5], ["O", "24e", 0.2642, 0, 0]], "relaxed_in": "r²SCAN", "starting_structure": "a calculated one from the Open Quantum Materials Database"}, "values": {"infrared_active_lines": 4, "strongest_line_cm-1": null}, "ground_state": {"method": "r²SCAN", "program": "dft", "energy_above_hull_meV_per_atom": 5, "magnetic_order": "none"}, "notes_on_the_results": {"notes": ["In r²SCAN the least direct gap is only 0.21 eV, under our limit of 0.3 eV, below which the response to a field may not be converged. So the spectrum's numbers are only as calculated, and the instability is unsure too. None but the number of lines counts as a value.", "The Born charges, as means over directions and each element's atoms, are 3.90 for Tl, 2.72 for Ba, 5.22 for Sb and −2.43 for O. A line's dipole needn't follow from the mean Born charges, since their principal values run from −3.75 to −1.77 for O. A flat surface's strongest phonon polariton, at which the permittivity is −1, lies at 683 cm⁻¹.", "An imaginary frequency means that in r²SCAN the crystal would distort along that vibration. Moving the atoms along the vibration at 113i cm⁻¹ would lower the space group to I4/m, R-3 or C2/m, or further, depending on how its components are combined.", "The remaining notes are on the crystal's structure and ground state.", "The crystal lies 5 meV per atom above another structure of this formula, one built by analogy with a form of Ba₂LaSbO₆, in space group R-3.", "In r²SCAN, a gap as narrow as this crystal's is often half the real one, or less."]}, "run_times": {"this_property": ["r²SCAN DFPT Γ-point phonons, permittivity and Born charges with their ground state (10 atoms, 7×7×7 k-mesh, further k-points of its own for the field's response): 48 s on 16 vCPUs (AMD EPYC)."]}}